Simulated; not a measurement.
{"formula": "Pd4Cu4Au", "space_group": "I4/mmm", "property": "orbital make-up of the electronic states", "method": {"name": "r²SCAN, with Löwdin's projections of the states", "program": "our DFT code", "known_error": "In our tests on 61 crystals, our DFT code and VASP agreed within 0.05 eV on a centre and 1 point on a share nine times in ten, but another choice of orbitals often changes a share by 10 to 60% of itself, and typically moves a centre by 0.1 eV, or by 0.3 for an early metal's d and 0.7 for a metal's p."}, "notes": ["Our DFT code projects the states on free atoms' orbitals, made orthogonal by Löwdin's method, and our own script averages over energy, so counts and shares are approximate.", "A shell's centre is the mean energy of the middle 80% of its filled states, over all its element's atoms, and its marks are the means around their 10% and 90% points. Its count includes its share of the bonds, so a formally empty shell has one too.", "Energies are from the Fermi level, and states are counted down to −12 eV. A shell may have gaps between its marks, so its centre is a mean and needn't be a level. Weight in a distant band can pull a mark far out, and the centre too.", "Densities of states are of both spins, and are converged to about 5%, except beside narrow peaks and in dips. Those at the Fermi level are averaged over about 0.1 eV, so beside a steep edge they take in its tail.", "The rest of the states lies in shells that aren't named, such as most elements' outer s, or in no orbital, as between the atoms. Most metals' empty p shells aren't projected on, so their neighbours' counts and shares take in part of that weight.", "These states are calculated without spin–orbit coupling, which would split Au 5d."], "structure": {"cell": {"a": 8.013, "c": 3.867}, "sites": [["Pd", "8h", 0.3289, 0.3289, 0], ["Cu", "8i", 0.3429, 0, 0], ["Au", "2a", 0, 0, 0]], "relaxed_in": "r²SCAN", "starting_structure": "a calculated one from the Alexandria database"}, "values": {"filled_shells": {"Pd 4d": {"electrons_per_atom": 9.4, "centre_eV": -2.57, "lower_mark_eV": -4.9, "upper_mark_eV": -0.7}, "Cu 3d": {"electrons_per_atom": 9.8, "centre_eV": -2.35, "lower_mark_eV": -3.9, "upper_mark_eV": -1.1}, "Au 5d": {"electrons_per_atom": 9.7, "centre_eV": -4.51, "lower_mark_eV": -5.7, "upper_mark_eV": -1.7}}, "states_at_the_fermi_level_per_eV_per_atom": 0.5, "mean_states_per_eV_per_atom_in_ranges_from_the_fermi_level": {"−1.5 to 0 eV": 1.53, "−0.3 to 0 eV": 0.56, "0 to 0.3 eV": 0.39, "0 to 1.5 eV": 0.29}, "shares_at_the_fermi_level_percent": {"Pd 4d": 57, "Cu 3d": 11, "Au 5d": 7, "the rest": 26}, "states_at_the_fermi_level_per_eV_per_atom_of_its_element": {"Pd 4d": 0.64, "Cu 3d": 0.12, "Au 5d": 0.3}}, "ground_state": {"method": "r²SCAN", "program": "our DFT code", "energy_above_hull_meV_per_atom": 51, "magnetic_order": "none"}, "notes_on_the_results": {"notes": ["Within 1.5 eV of the Fermi level the density of states, per eV and atom and averaged over about 0.1 eV, is highest (2.42) at −1.05 eV. Within 1.5 eV of the Fermi level it is lowest (0.22) at +1.40 eV."]}, "run_times": {"this_property": ["Our DFT code, r²SCAN single point with density of states (9 atoms, 10×10×10 k-mesh, 19×19×19 k-mesh for the density of states): 25 s on 16 vCPUs (AMD EPYC)."]}}